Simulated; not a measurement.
{"material": "Fm-3m VN(100) on Pm-3m ScPd₃(100)", "family": "joints between two conductors", "design": {"substrate": "ScPd3", "film": "VN", "fit": 1}, "method": "One abrupt interface between two stoichiometric slabs in vacuum, at 0 K, with the film strained to the substrate. Indices are on the axes of each space group's standard setting. Each crystal was relaxed beforehand in r²SCAN+rVV10 in VASP. The learned potential PET-MAD ranked its faces and endings, and with D3 chose the arrangement, and but for magnetic metals and some other magnets set the film's thinning and inner displacements and each slab's far face, which DFT holds as they are. r²SCAN+rVV10 in our DFT code (PAW, 480 eV, dipole correction) relaxed up to 6 Å on each side of the interface, and the same atoms of each slab alone, for up to three pairs of endings. The values are those of the pair with the highest work of separation less the cost of its two cuts, which is the potential's less what the bare slabs gain in DFT.", "check_against_measurements": {"summary": "The works were compared with published values for 30 pairs. The 6 pairs of solid elements, whose values rest on estimated surface energies, were 0.27 J/m² off (root mean square), but the 24 of a metal on a carbide, nitride or boride, mostly measured as liquid drops and then raised by 28% (the median by which the solid metals' calculated surface energies exceed their liquids' measured surface tensions), were 1.3 J/m² too high on average, and their differences hardly beat predicting none (1.15 against 1.26 J/m²). The work functions of 41 faces, nearly all of elements, were 0.31 eV off, and 0.11 eV too low on average. Works between other compounds, and the distance, are unchecked. About a fifth of the library was added after this comparison: most of its magnets, ordered alloys and semimetals, every crystal of over 24 atoms, and those with Pr, Nd or a noble gas.", "properties": {"work of separation": {"bar": "missed, with an error in a change of 1.18 J/m², against a bar of 0.45 and 1.44 for predicting no change", "least_change_taken_as_resolved": "1.45 J/m²"}, "contact potential": {"bar": "missed, with an error in a change of 0.41 eV, against a bar of 0.30 and 0.82 for predicting no change", "least_change_taken_as_resolved": "0.45 eV"}}}, "warnings": ["VN is taken to have no magnetic order, and so has no spin here, whether or not r²SCAN would give it a moment.", "Nothing tests how far the two crystals would react in time, or whether this interface could be grown. Other faces, endings or oxygen contents can give very different values."], "substrate": {"formula": "ScPd3", "space_group": "Pm-3m", "lattice_lengths_A": [3.966, 3.966, 3.966], "face": "(100)", "cells_in_the_ending": 1, "outer_planes_before_relaxing": "ScPd, Pd₂ at 2.0 Å", "on_the_relaxed_bare_face": "each element's outermost atom lies at a depth of 0.0 Å for Pd and 0.1 Å for Sc", "bare_work_function_eV": 4.15}, "film": {"formula": "VN", "space_group": "Fm-3m", "lattice_lengths_A": [4.099, 4.099, 4.099], "face": "(100)", "cells_in_the_ending": 1, "outer_planes_before_relaxing": "VN, VN at 2.0 Å", "on_the_relaxed_bare_face": "each element's outermost atom lies at a depth of 0.0 Å for N and 0.3 Å for V", "note": "The lattice lengths are the unstrained crystal's, and the bare levels the strained film's.", "bare_work_function_eV": 3.79}, "fit": "2 cells of VN(100) on 1 of ScPd₃(100), with [010] along [010], in 15.7 Å² and 36 atoms; the film is strained by −3.3% and −3.3% in the plane and +2.1% along its normal", "values": {"work_of_separation_J_per_m2": 2.79, "shortest_distance_across_A": 2.11, "contact_potential_eV": -0.36}, "standard_errors": {}, "definitions": {"work_of_separation_J_per_m2": "The energy to part the interface into two relaxed slabs, with the film still strained.", "shortest_distance_across_A": "The shortest distance between an atom of the substrate and one of the film.", "contact_potential_eV": "The film's work function less the substrate's, on the bare faces that join."}, "search": ["the learned potential PET-MAD, with D3's dispersion, relaxed 32 placings of 2 pairs of endings, and has a work of separation of 2.89 J/m² for this one", "ScPd₃ ends, before relaxing and in one cell of its face, in ScPd, Pd₂ at 2.0 Å", "VN ends, before relaxing and in one cell of its face, in VN, VN at 2.0 Å"], "other_endings": ["in the same DFT with ScPd₃ ending in Pd₂, ScPd at 2.0 Å, which ranks 0.49 J/m² behind: contact potential −1.02 eV and work of separation 2.35 J/m², with a bare work function of 4.81 eV for ScPd₃ and N–Pd nearest across (its joined cell's furthest atom, of V, moved 0.19 Å)"], "bonding": "shortest distance across 2.11 Å (N–Pd, the film's atom first); contacts within 1.17 times their covalent radii and 0.7 Å of both atoms' shortest: N–Pd 6.4 per nm² at 2.11 Å, N–Sc 6.4 per nm² at 2.19 Å", "structure": {"cell_A": [[3.966, 0.0, 0.0], [0.0, 3.966, 0.0], [0.0, 0.0, 35.84]], "symbols": "Pd Pd Sc Pd Pd Pd Sc Pd Pd Pd Sc Pd V N V N V N V N V N V N V N V N V N V N V N V N", "substrate_atoms": 12, "positions_from_the_learned_potential_A": [[3.96, 1.98, 6.6], [1.98, 0.0, 6.6], [0.0, 0.0, 8.46], [1.98, 1.98, 8.53], [3.97, 1.98, 10.49], [1.98, 0.0, 10.49], [0.0, 3.96, 12.41], [1.98, 1.98, 12.46], [0.0, 1.98, 14.43], [1.98, 3.96, 14.43], [0.0, 3.96, 16.26], [1.98, 1.99, 16.43], [3.91, 3.81, 28.96], [1.93, 3.81, 29.24], [3.91, 1.82, 27.15], [3.91, 3.81, 26.98], [3.91, 3.81, 24.92], [3.91, 1.83, 24.92], [3.89, 1.96, 22.97], [0.05, 3.93, 22.79], [0.06, 3.91, 20.58], [3.92, 1.93, 20.81], [0.0, 1.98, 18.8], [0.0, 3.95, 18.51], [1.92, 1.83, 28.96], [3.91, 1.83, 29.24], [1.93, 3.81, 27.15], [1.93, 1.82, 26.98], [1.93, 1.83, 24.92], [1.93, 3.81, 24.92], [2.07, 3.94, 22.98], [1.93, 1.94, 22.8], [1.91, 1.92, 20.67], [2.02, 3.91, 20.81], [1.98, 3.88, 18.8], [1.98, 1.92, 18.55]], "relaxed_positions_A": [[3.96, 1.98, 6.6], [1.98, 0.0, 6.6], [0.0, 0.0, 8.46], [1.98, 1.98, 8.53], [3.97, 1.98, 10.49], [1.98, 0.0, 10.49], [-0.0, 3.97, 12.42], [1.98, 1.98, 12.44], [-0.0, 1.98, 14.43], [1.98, 3.97, 14.43], [-0.0, 3.97, 16.26], [1.98, 1.98, 16.46], [3.99, 3.97, 28.99], [2.01, 3.97, 29.28], [3.99, 1.98, 27.19], [3.99, 3.96, 27.02], [3.99, 3.97, 24.96], [3.99, 1.99, 24.96], [3.95, 1.97, 23.03], [0.02, 3.96, 22.79], [0.03, 3.95, 20.61], [3.97, 1.97, 20.78], [0.02, 1.99, 18.81], [-0.0, 3.97, 18.45], [2.0, 1.99, 28.99], [3.99, 1.99, 29.28], [2.01, 3.96, 27.19], [2.01, 1.98, 27.02], [2.01, 1.99, 24.96], [2.01, 3.97, 24.96], [2.01, 3.96, 23.03], [1.98, 1.98, 22.79], [1.98, 1.99, 20.66], [2.01, 3.97, 20.78], [1.97, 3.96, 18.81], [2.0, 1.97, 18.56]], "largest_force_eV_per_A": 0.064}, "run_times": ["structure search with the learned potential PET-MAD and D3 (36 atoms): 99 s on 16 vCPUs (AMD EPYC).", "r²SCAN+rVV10 relaxation of a slab in our DFT code, 5 runs (12 to 36 atoms): 18 to 297 s each on 16 vCPUs (AMD EPYC, Intel Xeon).", "r²SCAN+rVV10 single point of a slab in our DFT code, 5 runs (12 to 36 atoms): 13 to 116 s each on 16 vCPUs (AMD EPYC, Intel Xeon)."]}